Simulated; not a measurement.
{"formula": "Cs3Rb(O2)4", "space_group": "I-42m", "property": "band gap", "method": {"name": "HSE06, without phonons or spin–orbit coupling", "program": "dft", "known_error": "We have no test on such magnets, and in our tests on 44 magnetic insulators of 3d metals HSE06 missed the measured gap by 0.7 eV on average."}, "notes": ["Whether the gap is direct is judged in the zone of the magnetic cell, which is twice as large as the crystal's primitive cell and folds its bands.", "The remaining notes are on the crystal's structure and ground state.", "r²SCAN+rVV10 can choose the wrong magnetic order, or give one to a crystal that really has none."], "caution": "The crystal's structure or ground state is in some doubt; see the notes after the results.", "values": {"band_gap_eV": 2.46, "gap_type": "indirect, but nearly direct", "least_direct_gap_eV": 2.48, "sizes_of_the_largest_moments_within_atomic_spheres_μB": {"O": 0.32}}, "structure": {"cell": {"a": 8.066, "c": 8.543}, "sites": [["Cs", "2a", 0, 0, 0], ["Cs", "4d", 0, 0.5, 0.25], ["Rb", "2b", 0, 0, 0.5], ["O", "8i", 0.1741, 0.1741, 0.2631], ["O", "8i", 0.2431, 0.2431, 0.3891]], "relaxed_in": "r²SCAN+rVV10", "starting_structure": "a calculated one from the Alexandria database"}, "ground_state": {"method": "r²SCAN+rVV10", "program": "dft", "energy_above_hull_meV_per_atom": 58, "band_gap_eV": 0.72, "magnetic_order": "antiferromagnetic", "kind_of_order_is_decided_in_this_method": false}, "notes_on_the_results": {"notes": ["The remaining notes are on the crystal's structure and ground state.", "The magnetic order is undecided, since the lowest states are too close to rank with confidence.", "The gap depends on the order: in r²SCAN+rVV10 and on the same k-points, another state, with a net moment of 2.0 μB per formula unit, has a gap that is 0.15 eV narrower."]}, "run_times": {"this_property": ["HSE06 single point with band energies (24 atoms, 3×3×3 k-mesh, bands at 5 k-points, spin-polarised): 1.9 min on 16 vCPUs (Intel Xeon)."]}}